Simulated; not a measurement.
{"formula": "AgBr2", "space_group": "C2/m", "property": "plasma frequency and Fermi velocity", "method": {"name": "r²SCAN+rVV10", "program": "The DFT code and BoltzTraP2 26.3.1", "known_error": "In our tests on 28 metals, its plasma frequencies missed the measured ones by 13% in the median and were mostly too high, most of all in the magnets Fe and FeSn, at 1.7 and 2.6 times the measured."}, "notes": ["BoltzTraP2 interpolated the bands from 1876 irreducible k-points. The sums over the Fermi surface are at 300 K, without spin–orbit coupling. The plasma frequency is Drude's, unscreened. All electrons are taken to have one mean free path λ, which isn't calculated. Correlations that make electrons heavier are left out."], "caution": "The crystal's structure or ground state is in some doubt; see the notes after the results.", "structure": {"cell": {"a": 7.36, "b": 3.737, "c": 6.892, "beta": 120.53}, "sites": [["Ag", "2a", 0, 0, 0], ["Br", "4i", 0.5017, 0, 0.2634]], "relaxed_in": "r²SCAN+rVV10", "starting_structure": "a calculated one, made by putting other elements into a structure from the Materials Project or the Crystallography Open Database and relaxing it with the learned potential PET-OMat"}, "values": {"plasma_frequency_eV": 3.31, "rms_fermi_velocity_1e5_m_per_s": 4.1, "resistivity_times_mean_free_path_1e-16_ohm_m2": 20.0, "lowest_plasma_frequency_eV": 0.4, "highest_plasma_frequency_eV": 4.95, "resistivity_times_mean_free_path_along_best_axis_1e-16_ohm_m2": 9.78, "resistivity_times_mean_free_path_along_worst_axis_1e-16_ohm_m2": 850}, "ground_state": {"method": "r²SCAN+rVV10", "program": "dft", "energy_above_hull_meV_per_atom": 8, "magnetic_order": "none"}, "notes_on_the_results": {"notes": ["The plasma frequency is 4.95 eV along c, 2.85 along b and 0.40 normal to the bc plane, with a root mean square of 3.31. On their own k-mesh, these sums have 0.68 states per eV and atom at the Fermi level.", "The resistivity times λ is 9.78 × 10⁻¹⁶ Ω m² along c, 21.3 along b and 850 normal to the bc plane, with a harmonic mean of 20.0.", "The remaining notes are on the crystal's structure and ground state.", "Learned potentials relaxed some other structures of this formula and put them higher, and DFT didn't calculate them, so one may still be lower.", "By the formula's charges, there are holes on its Ag or its anions, which r²SCAN+rVV10 may spread too far. So the real crystal may have moments or a gap, as most other salts with such holes do in our calculations."]}, "run_times": {"this_property": ["r²SCAN+rVV10 single point with band energies, 3 runs (3 atoms, 576 k-points): from 17 s to 26 s (both of those: bands at 320 k-points) on 4 vCPUs (Intel Xeon), summing to 66 s.", "r²SCAN+rVV10 single point with band energies, 2 runs (3 atoms, 576 k-points): 5 s (bands at 694 k-points) and 13 s (bands at 1,876 k-points) on 16 vCPUs.", "BoltzTraP2, band interpolation and Boltzmann transport, 3 runs (3 atoms, 1 band): from 2 s (275 irreducible k-points) to 14 s (1,876 irreducible k-points) on 4 vCPUs (AMD EPYC), summing to 20 s.", "Together these used 11 vCPU-minutes."]}}